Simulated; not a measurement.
{"material": "amorphous Sc₀.₆Si₀.₄O₁.₇ on 4H-SiC", "family": "amorphous insulators on GaN and silicon carbide", "design": {"channel": "4H-SiC", "host": "Sc", "guest": "Si", "share": 0.4, "nitrogen": 0}, "what": "one periodic stack of amorphous Sc₀.₆Si₀.₄O₁.₇ and 4H-SiC(0001), with two interfaces", "formula": "Sc24C120H24O80Si136", "method": "Quenched from the melt with the learned potential PET-MAD, and partly relaxed in r²SCAN with the channel's inner planes held. The barriers use this stack's line-up, HSE06 edges for the channel, and dielectric-dependent PBE0 edges for the vibrating glass. The channel is two mirrored halves, whose backs are capped with hydrogen and face each other across a gap.", "check_against_measurements": {"summary": "Barriers for holes were compared with 18 photoemission values from three groups, mostly of simple oxides on GaN. A change of insulator within one group's values was 0.63 eV off, against 1.03 eV for predicting no change, but among the metal oxides alone it was hardly better than predicting no change. Barriers for electrons failed the same check (1.6 eV off, no better than no change), and oxynitrides, the interface's own dipole and the other properties are unchecked.", "properties": {"barrier for holes": {"bar": "missed, with an error in a change of 0.63 eV, where 0.5 was allowed and predicting no change gives 1.03", "least_change_taken_as_resolved": "0.65 eV"}}, "failed": {"barrier for electrons": "an error in a change of 1.63 eV, against a bar of 0.50 and 1.60 for predicting no change"}}, "known_limit": "Against 12 measured cases on GaN and SiC, ten of this method's conduction edges were within about 0.8 eV, as often high as low. MgO's was about 3 eV too low, and that of an oxide of Al and Ti 1.5 eV too high. So a change in the barrier for electrons between insulators was no better than predicting none.", "caveats": ["By our own rule, a cell is partly crystallised if its cations' strongest Bragg peak is over half a perfect crystal's. Glassy ones have 0.15 to 0.4 of it, and some lie between.", "The hybrid's gaps of these glasses can miss those of real films by about 2 eV either way. Silica's is 9.9 eV against a measured 8.9 (Afanas'ev and Stesmans, 2000), and MgO's barriers on GaN are 2.3 eV for holes and 0.1 for electrons, against a measured 1.2 and 2.8 (Supardan and colleagues, 2019)."], "quench_ps": 13.8, "partly_crystallised": false, "strongest_bragg_peak_of_the_cations": 0.212, "barriers_ev": {"electrons": 1.547, "holes": 2.36}, "r2scan_gap_at_one_k_point_ev": 2.995, "largest_force_left_ev_angstrom": 0.064, "structure_from_learned_potential": {"lattice_angstrom": [[9.228, 5.328, 0.0], [-9.228, 5.328, 0.0], [0.0, 0.0, 46.707]], "sites_fractional": [["Si", 0.0011, 0.5017, 0.5876], ["Si", 0.1594, 0.8349, 0.5877], ["Si", 0.0001, 0.0073, 0.5859], ["Si", 0.1747, 0.3404, 0.5851], ["Si", 0.3326, 0.6697, 0.5849], ["Si", 0.3332, 0.172, 0.5875], ["Si", 0.5037, 0.5083, 0.5854], ["Si", 0.6672, 0.8418, 0.5869], ["Si", 0.4976, 0.998, 0.5868], ["Si", 0.6609, 0.3307, 0.5895], ["Si", 0.8337, 0.6735, 0.5887], ["Si", 0.8387, 0.1766, 0.5868], ["C", 0.1651, 0.6706, 0.5741], ["C", 0.3323, 0.0024, 0.5748], ["C", 0.1689, 0.1714, 0.5729], ["C", 0.3365, 0.5061, 0.5714], ["C", 0.4991, 0.8355, 0.5727], ["C", 0.4999, 0.3376, 0.574], ["C", 0.6694, 0.6746, 0.5737], ["C", 0.833, 0.0064, 0.5733], ["C", 0.6653, 0.1669, 0.5743], ["C", 0.8313, 0.5012, 0.5757], ["C", 0.9984, 0.8377, 0.573], ["C", 0.0056, 0.339, 0.5728], ["Si", 0.1658, 0.6672, 0.5331], ["Si", 0.3331, 0.0005, 0.5334], ["Si", 0.1672, 0.1674, 0.5326], ["Si", 0.3337, 0.5008, 0.5319], ["Si", 0.5001, 0.8338, 0.5324], ["Si", 0.5001, 0.3339, 0.5333], ["Si", 0.6676, 0.6684, 0.5331], ["Si", 0.833, 0.001, 0.5329], ["Si", 0.6662, 0.1666, 0.5334], ["Si", 0.8326, 0.5, 0.5341], ["Si", 0.9995, 0.8337, 0.533], ["Si", 0.0009, 0.3343, 0.5326], ["C", 0.1667, 0.5, 0.5195], ["C", 0.3333, 0.8333, 0.5195], ["C", 0.1667, 1.0, 0.5195], ["C", 0.3333, 0.3333, 0.5195], ["C", 0.5, 0.6667, 0.5195], ["C", 0.5, 0.1667, 0.5195], ["C", 0.6667, 0.5, 0.5195], ["C", 0.8333, 0.8333, 0.5195], ["C", 0.6667, 1.0, 0.5195], ["C", 0.8333, 0.3333, 0.5195], ["C", 0.0, 0.6667, 0.5195], ["C", 0.0, 0.1667, 0.5195], ["Si", 0.1667, 0.5, 0.4789], ["Si", 0.3333, 0.8333, 0.4789], ["Si", 0.1667, 1.0, 0.4789], ["Si", 0.3333, 0.3333, 0.4789], ["Si", 0.5, 0.6667, 0.4789], ["Si", 0.5, 0.1667, 0.4789], ["Si", 0.6667, 0.5, 0.4789], ["Si", 0.8333, 0.8333, 0.4789], ["Si", 0.6667, 1.0, 0.4789], ["Si", 0.8333, 0.3333, 0.4789], ["Si", 0.0, 0.6667, 0.4789], ["Si", 0.0, 0.1667, 0.4789], ["C", 0.1667, 0.6667, 0.4654], ["C", 0.3333, 0.0, 0.4654], ["C", 0.1667, 0.1667, 0.4654], ["C", 0.3333, 0.5, 0.4654], ["C", 0.5, 0.8333, 0.4654], ["C", 0.5, 0.3333, 0.4654], ["C", 0.6667, 0.6667, 0.4654], ["C", 0.8333, 0.0, 0.4654], ["C", 0.6667, 0.1667, 0.4654], ["C", 0.8333, 0.5, 0.4654], ["C", 0.0, 0.8333, 0.4654], ["C", 0.0, 0.3333, 0.4654], ["Si", 0.1667, 0.6667, 0.425], ["Si", 0.3333, 0.0, 0.425], ["Si", 0.1667, 0.1667, 0.425], ["Si", 0.3333, 0.5, 0.425], ["Si", 0.5, 0.8333, 0.425], ["Si", 0.5, 0.3333, 0.425], ["Si", 0.6667, 0.6667, 0.425], ["Si", 0.8333, 0.0, 0.425], ["Si", 0.6667, 0.1667, 0.425], ["Si", 0.8333, 0.5, 0.425], ["Si", 0.0, 0.8333, 0.425], ["Si", 0.0, 0.3333, 0.425], ["C", 1.0, 0.5, 0.4116], ["C", 0.1667, 0.8333, 0.4116], ["C", 0.0, 0.0, 0.4116], ["C", 0.1667, 0.3333, 0.4116], ["C", 0.3333, 0.6667, 0.4116], ["C", 0.3333, 0.1667, 0.4116], ["C", 0.5, 0.5, 0.4116], ["C", 0.6667, 0.8333, 0.4116], ["C", 0.5, 1.0, 0.4116], ["C", 0.6667, 0.3333, 0.4116], ["C", 0.8333, 0.6667, 0.4116], ["C", 0.8333, 0.1667, 0.4116], ["Si", 1.0, 0.5, 0.3711], ["Si", 0.1667, 0.8333, 0.3711], ["Si", 0.0, 0.0, 0.3711], ["Si", 0.1667, 0.3333, 0.3711], ["Si", 0.3333, 0.6667, 0.3711], ["Si", 0.3333, 0.1667, 0.3711], ["Si", 0.5, 0.5, 0.3711], ["Si", 0.6667, 0.8333, 0.3711], ["Si", 0.5, 1.0, 0.3711], ["Si", 0.6667, 0.3333, 0.3711], ["Si", 0.8333, 0.6667, 0.3711], ["Si", 0.8333, 0.1667, 0.3711], ["C", 0.1667, 0.6667, 0.3576], ["C", 0.3333, 0.0, 0.3576], ["C", 0.1667, 0.1667, 0.3576], ["C", 0.3333, 0.5, 0.3576], ["C", 0.5, 0.8333, 0.3576], ["C", 0.5, 0.3333, 0.3576], ["C", 0.6667, 0.6667, 0.3576], ["C", 0.8333, 0.0, 0.3576], ["C", 0.6667, 0.1667, 0.3576], ["C", 0.8333, 0.5, 0.3576], ["C", 0.0, 0.8333, 0.3576], ["C", 0.0, 0.3333, 0.3576], ["H", 0.1667, 0.6667, 0.3347], ["H", 0.3333, 0.0, 0.3347], ["H", 0.1667, 0.1667, 0.3347], ["H", 0.3333, 0.5, 0.3347], ["H", 0.5, 0.8333, 0.3347], ["H", 0.5, 0.3333, 0.3347], ["H", 0.6667, 0.6667, 0.3347], ["H", 0.8333, 0.0, 0.3347], ["H", 0.6667, 0.1667, 0.3347], ["H", 0.8333, 0.5, 0.3347], ["H", 0.0, 0.8333, 0.3347], ["H", 0.0, 0.3333, 0.3347], ["Si", 0.9974, 0.4977, 0.0014], ["Si", 0.1623, 0.8316, 0.9974], ["Si", 0.0022, 0.0011, 0.9974], ["Si", 0.164, 0.3365, 0.0015], ["Si", 0.3336, 0.6697, 0.9998], ["Si", 0.3355, 0.1734, 0.9998], ["Si", 0.5001, 0.5056, 0.0023], ["Si", 0.6684, 0.8331, 0.9998], ["Si", 0.5062, 0.0056, 0.9977], ["Si", 0.6638, 0.3354, 0.004], ["Si", 0.8344, 0.6646, 0.9989], ["Si", 0.8324, 0.1678, 0.9996], ["C", 0.1652, 0.6677, 0.0131], ["C", 0.3348, 0.0027, 0.0103], ["C", 0.1673, 0.1682, 0.0125], ["C", 0.3326, 0.5028, 0.0141], ["C", 0.5014, 0.8373, 0.0125], ["C", 0.497, 0.3355, 0.0152], ["C", 0.6694, 0.6677, 0.0138], ["C", 0.836, 0.0023, 0.0123], ["C", 0.667, 0.1686, 0.0138], ["C", 0.8329, 0.5005, 0.0145], ["C", 0.9985, 0.8342, 0.0124], ["C", 0.997, 0.332, 0.0145], ["Si", 0.1664, 0.6673, 0.0536], ["Si", 0.3335, 0.0002, 0.0528], ["Si", 0.1667, 0.1663, 0.0536], ["Si", 0.3332, 0.5008, 0.0543], ["Si", 0.5001, 0.8344, 0.0533], ["Si", 0.4987, 0.3332, 0.055], ["Si", 0.6678, 0.6673, 0.054], ["Si", 0.8343, 0.0004, 0.0533], ["Si", 0.6667, 0.1662, 0.0542], ["Si", 0.8338, 0.5008, 0.0545], ["Si", 0.9994, 0.8335, 0.0531], ["Si", 0.9991, 0.3328, 0.0544], ["C", 0.1667, 0.5, 0.0673], ["C", 0.3333, 0.8333, 0.0673], ["C", 0.1667, 1.0, 0.0673], ["C", 0.3333, 0.3333, 0.0673], ["C", 0.5, 0.6667, 0.0673], ["C", 0.5, 0.1667, 0.0673], ["C", 0.6667, 0.5, 0.0673], ["C", 0.8333, 0.8333, 0.0673], ["C", 0.6667, 1.0, 0.0673], ["C", 0.8333, 0.3333, 0.0673], ["C", 0.0, 0.6667, 0.0673], ["C", 0.0, 0.1667, 0.0673], ["Si", 0.1667, 0.5, 0.1078], ["Si", 0.3333, 0.8333, 0.1078], ["Si", 0.1667, 1.0, 0.1078], ["Si", 0.3333, 0.3333, 0.1078], ["Si", 0.5, 0.6667, 0.1078], ["Si", 0.5, 0.1667, 0.1078], ["Si", 0.6667, 0.5, 0.1078], ["Si", 0.8333, 0.8333, 0.1078], ["Si", 0.6667, 1.0, 0.1078], ["Si", 0.8333, 0.3333, 0.1078], ["Si", 0.0, 0.6667, 0.1078], ["Si", 0.0, 0.1667, 0.1078], ["C", 0.1667, 0.6667, 0.1213], ["C", 0.3333, 0.0, 0.1213], ["C", 0.1667, 0.1667, 0.1213], ["C", 0.3333, 0.5, 0.1213], ["C", 0.5, 0.8333, 0.1213], ["C", 0.5, 0.3333, 0.1213], ["C", 0.6667, 0.6667, 0.1213], ["C", 0.8333, 0.0, 0.1213], ["C", 0.6667, 0.1667, 0.1213], ["C", 0.8333, 0.5, 0.1213], ["C", 0.0, 0.8333, 0.1213], ["C", 0.0, 0.3333, 0.1213], ["Si", 0.1667, 0.6667, 0.1617], ["Si", 0.3333, 0.0, 0.1617], ["Si", 0.1667, 0.1667, 0.1617], ["Si", 0.3333, 0.5, 0.1617], ["Si", 0.5, 0.8333, 0.1617], ["Si", 0.5, 0.3333, 0.1617], ["Si", 0.6667, 0.6667, 0.1617], ["Si", 0.8333, 0.0, 0.1617], ["Si", 0.6667, 0.1667, 0.1617], ["Si", 0.8333, 0.5, 0.1617], ["Si", 0.0, 0.8333, 0.1617], ["Si", 0.0, 0.3333, 0.1617], ["C", 1.0, 0.5, 0.1751], ["C", 0.1667, 0.8333, 0.1751], ["C", 0.0, 0.0, 0.1751], ["C", 0.1667, 0.3333, 0.1751], ["C", 0.3333, 0.6667, 0.1751], ["C", 0.3333, 0.1667, 0.1751], ["C", 0.5, 0.5, 0.1751], ["C", 0.6667, 0.8333, 0.1751], ["C", 0.5, 1.0, 0.1751], ["C", 0.6667, 0.3333, 0.1751], ["C", 0.8333, 0.6667, 0.1751], ["C", 0.8333, 0.1667, 0.1751], ["Si", 1.0, 0.5, 0.2156], ["Si", 0.1667, 0.8333, 0.2156], ["Si", 0.0, 0.0, 0.2156], ["Si", 0.1667, 0.3333, 0.2156], ["Si", 0.3333, 0.6667, 0.2156], ["Si", 0.3333, 0.1667, 0.2156], ["Si", 0.5, 0.5, 0.2156], ["Si", 0.6667, 0.8333, 0.2156], ["Si", 0.5, 1.0, 0.2156], ["Si", 0.6667, 0.3333, 0.2156], ["Si", 0.8333, 0.6667, 0.2156], ["Si", 0.8333, 0.1667, 0.2156], ["C", 0.1667, 0.6667, 0.2291], ["C", 0.3333, 0.0, 0.2291], ["C", 0.1667, 0.1667, 0.2291], ["C", 0.3333, 0.5, 0.2291], ["C", 0.5, 0.8333, 0.2291], ["C", 0.5, 0.3333, 0.2291], ["C", 0.6667, 0.6667, 0.2291], ["C", 0.8333, 0.0, 0.2291], ["C", 0.6667, 0.1667, 0.2291], ["C", 0.8333, 0.5, 0.2291], ["C", 0.0, 0.8333, 0.2291], ["C", 0.0, 0.3333, 0.2291], ["H", 0.1667, 0.6667, 0.252], ["H", 0.3333, 0.0, 0.252], ["H", 0.1667, 0.1667, 0.252], ["H", 0.3333, 0.5, 0.252], ["H", 0.5, 0.8333, 0.252], ["H", 0.5, 0.3333, 0.252], ["H", 0.6667, 0.6667, 0.252], ["H", 0.8333, 0.0, 0.252], ["H", 0.6667, 0.1667, 0.252], ["H", 0.8333, 0.5, 0.252], ["H", 0.0, 0.8333, 0.252], ["H", 0.0, 0.3333, 0.252], ["O", 0.8362, 0.6964, 0.6229], ["O", 0.5549, 0.5276, 0.7117], ["O", 0.5826, 0.4081, 0.921], ["O", 0.3427, 0.9054, 0.8116], ["O", 0.4256, 0.0362, 0.6787], ["O", 0.1678, 0.9416, 0.7256], ["O", 0.2986, 0.7266, 0.8512], ["O", 0.8183, 0.1673, 0.9644], ["O", 0.7883, 0.7387, 0.9097], ["Si", 0.3236, 0.5317, 0.8943], ["Sc", 0.1688, 0.5194, 0.9427], ["O", 0.0002, 0.0236, 0.6203], ["Si", 0.3502, 0.3746, 0.8472], ["O", 0.6221, 0.2961, 0.7114], ["O", 0.3683, 0.6938, 0.7393], ["Sc", 0.8266, 0.4616, 0.9394], ["O", 0.3595, 0.2173, 0.9623], ["Sc", 0.6491, 0.7966, 0.9253], ["Si", 0.3524, 0.5243, 0.6334], ["O", 0.5365, 0.0311, 0.9627], ["O", 0.0432, 0.3231, 0.6628], ["O", 0.4999, 0.6314, 0.8975], ["Sc", 0.7649, 0.2334, 0.741], ["Si", 0.0562, 0.3151, 0.6976], ["Sc", 0.6009, 0.6564, 0.8069], ["O", 0.6338, 0.8013, 0.7238], ["O", 0.6358, 0.3024, 0.6234], ["O", 0.9409, 0.3398, 0.8142], ["O", 0.1626, 0.9808, 0.8536], ["Sc", 0.9967, 0.7898, 0.9332], ["O", 0.9846, 0.6517, 0.8508], ["Sc", 0.4186, 0.0687, 0.72], ["O", 0.1587, 0.2392, 0.6979], ["O", 0.6829, 0.0663, 0.6619], ["Sc", 0.4388, 0.6447, 0.7022], ["O", 0.3253, 0.1388, 0.7936], ["O", 0.1503, 0.3394, 0.9668], ["O", 0.144, 0.4668, 0.7138], ["Sc", 0.1428, 0.4015, 0.8146], ["O", 0.9485, 0.0337, 0.8043], ["O", 0.3989, 0.0894, 0.887], ["O", 0.2158, 0.3652, 0.6204], ["Sc", 0.252, 0.2531, 0.6578], ["O", 0.9491, 0.4331, 0.7618], ["O", 0.7734, 0.055, 0.7628], ["Si", 0.0469, 0.8684, 0.7509], ["O", 0.5985, 0.0375, 0.7237], ["O", 0.698, 0.258, 0.7784], ["O", 0.5046, 0.4979, 0.9668], ["Sc", 0.7245, 0.9825, 0.6975], ["O", 0.4938, 0.5233, 0.6204], ["Sc", 0.1388, 0.7005, 0.8783], ["O", 0.2816, 0.4693, 0.8617], ["O", 0.3275, 0.6595, 0.9652], ["Si", 0.5052, 0.357, 0.7091], ["O", 0.2403, 0.6174, 0.9037], ["Si", 0.2249, 0.0201, 0.8857], ["Si", 0.8217, 0.5562, 0.8407], ["Sc", 0.1753, 0.5292, 0.7551], ["O", 0.7063, 0.2445, 0.9219], ["O", 0.5681, 0.5324, 0.7712], ["O", 0.1289, 0.8888, 0.7817], ["O", 0.426, 0.4596, 0.8176], ["Si", 0.6817, 0.1035, 0.9412], ["O", 0.9853, 0.4783, 0.9663], ["Sc", 0.5443, 0.8785, 0.7558], ["O", 0.9768, 0.5994, 0.9157], ["O", 0.0097, 0.4887, 0.6224], ["O", 0.1542, 0.8647, 0.9022], ["O", 0.2528, 0.4027, 0.9182], ["Sc", 0.3822, 0.3446, 0.7754], ["O", 0.3254, 0.1681, 0.6229], ["Sc", 0.95, 0.8694, 0.6468], ["O", 0.6593, 0.8641, 0.6219], ["Si", 0.5781, 0.9184, 0.6446], ["O", 0.3431, 0.4953, 0.6669], ["O", 0.8388, 0.6433, 0.9639], ["O", 0.8732, 0.9201, 0.6834], ["O", 0.8291, 0.3653, 0.6664], ["O", 0.7383, 0.8087, 0.7774], ["Sc", 0.0576, 0.0298, 0.7048], ["O", 0.337, 0.657, 0.6205], ["Sc", 0.6533, 0.5781, 0.8839], ["O", 0.1678, 0.1122, 0.9034], ["Sc", 0.7038, 0.6698, 0.7422], ["O", 0.9108, 0.7151, 0.7436], ["O", 0.4592, 0.3667, 0.8693], ["Sc", 0.5758, 0.265, 0.889], ["O", 0.7241, 0.6415, 0.8411], ["Si", 0.8616, 0.9815, 0.7751], ["O", 0.1519, 0.0229, 0.6674], ["O", 0.1464, 0.8235, 0.9632], ["Sc", 0.6209, 0.2385, 0.6644], ["Sc", 0.1676, 0.1974, 0.939], ["O", 0.3988, 0.9715, 0.759], ["O", 0.3946, 0.2588, 0.735], ["Sc", 0.3004, 0.9933, 0.6456], ["Si", 0.3372, 0.751, 0.818], ["O", 0.7331, 0.4389, 0.867], ["O", 0.857, 0.2078, 0.6211], ["O", 0.5173, 0.803, 0.671], ["O", 0.2104, 0.3776, 0.7747], ["O", 0.023, 0.0121, 0.9622], ["Si", 0.517, 0.366, 0.953], ["O", 0.4426, 0.2989, 0.6768], ["O", 0.6785, 0.9895, 0.9187], ["O", 0.4921, 0.7718, 0.8048], ["O", 0.1445, 0.8348, 0.6228], ["O", 0.8998, 0.1951, 0.7113], ["Si", 0.8503, 0.3821, 0.7919], ["Si", 0.3117, 0.983, 0.7857], ["O", 0.6432, 0.3427, 0.9687], ["O", 0.6693, 0.8215, 0.9659], ["O", 0.4791, 0.9664, 0.6232], ["O", 0.9805, 0.9848, 0.7502], ["Si", 0.9283, 0.3463, 0.6434], ["Sc", 0.1279, 0.049, 0.8188], ["O", 0.2129, 0.6101, 0.7995], ["O", 0.1974, 0.2468, 0.8341], ["O", 0.8121, 0.4951, 0.8086]]}, "structure_after_r2scan": {"lattice_angstrom": [[9.228, 5.328, 0.0], [-9.228, 5.328, 0.0], [0.0, 0.0, 46.707]], "sites_fractional": [["Si", 0.0001, 0.4971, 0.5878], ["Si", 0.1592, 0.831, 0.5877], ["Si", 0.9995, 0.0038, 0.5864], ["Si", 0.1727, 0.3361, 0.5845], ["Si", 0.3321, 0.6655, 0.5851], ["Si", 0.3316, 0.1673, 0.5872], ["Si", 0.5024, 0.5037, 0.5854], ["Si", 0.6663, 0.8371, 0.5865], ["Si", 0.498, 0.9944, 0.5867], ["Si", 0.6599, 0.3262, 0.5896], ["Si", 0.8325, 0.6687, 0.5884], ["Si", 0.837, 0.1719, 0.5863], ["C", 0.1645, 0.6665, 0.5743], ["C", 0.3322, 0.9987, 0.5747], ["C", 0.1674, 0.1675, 0.5728], ["C", 0.3354, 0.5024, 0.5714], ["C", 0.4982, 0.8317, 0.5727], ["C", 0.4993, 0.3339, 0.5741], ["C", 0.6681, 0.6703, 0.5736], ["C", 0.8327, 0.0026, 0.5734], ["C", 0.6647, 0.1635, 0.5741], ["C", 0.8309, 0.4974, 0.5758], ["C", 0.998, 0.8346, 0.5732], ["C", 0.004, 0.3352, 0.5727], ["Si", 0.1657, 0.6664, 0.5332], ["Si", 0.3331, 0.9997, 0.5334], ["Si", 0.1668, 0.1667, 0.5326], ["Si", 0.3337, 0.5004, 0.5319], ["Si", 0.4998, 0.8331, 0.5325], ["Si", 0.5001, 0.3333, 0.5333], ["Si", 0.6673, 0.6676, 0.5331], ["Si", 0.8331, 0.0003, 0.5329], ["Si", 0.666, 0.1659, 0.5333], ["Si", 0.8325, 0.4992, 0.5341], ["Si", 0.9995, 0.8333, 0.5331], ["Si", 0.0008, 0.3337, 0.5326], ["C", 0.1667, 0.5, 0.5195], ["C", 0.3333, 0.8333, 0.5195], ["C", 0.1667, 1.0, 0.5195], ["C", 0.3333, 0.3333, 0.5195], ["C", 0.5, 0.6667, 0.5195], ["C", 0.5, 0.1667, 0.5195], ["C", 0.6667, 0.5, 0.5195], ["C", 0.8333, 0.8333, 0.5195], ["C", 0.6667, 1.0, 0.5195], ["C", 0.8333, 0.3333, 0.5195], ["C", 0.0, 0.6667, 0.5195], ["C", 0.0, 0.1667, 0.5195], ["Si", 0.1667, 0.5, 0.4789], ["Si", 0.3333, 0.8333, 0.4789], ["Si", 0.1667, 1.0, 0.4789], ["Si", 0.3333, 0.3333, 0.4789], ["Si", 0.5, 0.6667, 0.4789], ["Si", 0.5, 0.1667, 0.4789], ["Si", 0.6667, 0.5, 0.4789], ["Si", 0.8333, 0.8333, 0.4789], ["Si", 0.6667, 1.0, 0.4789], ["Si", 0.8333, 0.3333, 0.4789], ["Si", 0.0, 0.6667, 0.4789], ["Si", 0.0, 0.1667, 0.4789], ["C", 0.1667, 0.6667, 0.4654], ["C", 0.3333, 0.0, 0.4654], ["C", 0.1667, 0.1667, 0.4654], ["C", 0.3333, 0.5, 0.4654], ["C", 0.5, 0.8333, 0.4654], ["C", 0.5, 0.3333, 0.4654], ["C", 0.6667, 0.6667, 0.4654], ["C", 0.8333, 0.0, 0.4654], ["C", 0.6667, 0.1667, 0.4654], ["C", 0.8333, 0.5, 0.4654], ["C", 0.0, 0.8333, 0.4654], ["C", 0.0, 0.3333, 0.4654], ["Si", 0.1667, 0.6667, 0.425], ["Si", 0.3333, 0.0, 0.425], ["Si", 0.1667, 0.1667, 0.425], ["Si", 0.3333, 0.5, 0.425], ["Si", 0.5, 0.8333, 0.425], ["Si", 0.5, 0.3333, 0.425], ["Si", 0.6667, 0.6667, 0.425], ["Si", 0.8333, 0.0, 0.425], ["Si", 0.6667, 0.1667, 0.425], ["Si", 0.8333, 0.5, 0.425], ["Si", 0.0, 0.8333, 0.425], ["Si", 0.0, 0.3333, 0.425], ["C", 1.0, 0.5, 0.4116], ["C", 0.1667, 0.8333, 0.4116], ["C", 0.0, 0.0, 0.4116], ["C", 0.1667, 0.3333, 0.4116], ["C", 0.3333, 0.6667, 0.4116], ["C", 0.3333, 0.1667, 0.4116], ["C", 0.5, 0.5, 0.4116], ["C", 0.6667, 0.8333, 0.4116], ["C", 0.5, 1.0, 0.4116], ["C", 0.6667, 0.3333, 0.4116], ["C", 0.8333, 0.6667, 0.4116], ["C", 0.8333, 0.1667, 0.4116], ["Si", 1.0, 0.5, 0.3711], ["Si", 0.1667, 0.8333, 0.3711], ["Si", 0.0, 0.0, 0.3711], ["Si", 0.1667, 0.3333, 0.3711], ["Si", 0.3333, 0.6667, 0.3711], ["Si", 0.3333, 0.1667, 0.3711], ["Si", 0.5, 0.5, 0.3711], ["Si", 0.6667, 0.8333, 0.3711], ["Si", 0.5, 1.0, 0.3711], ["Si", 0.6667, 0.3333, 0.3711], ["Si", 0.8333, 0.6667, 0.3711], ["Si", 0.8333, 0.1667, 0.3711], ["C", 0.1667, 0.6667, 0.3576], ["C", 0.3333, 0.0, 0.3576], ["C", 0.1667, 0.1667, 0.3576], ["C", 0.3333, 0.5, 0.3576], ["C", 0.5, 0.8333, 0.3576], ["C", 0.5, 0.3333, 0.3576], ["C", 0.6667, 0.6667, 0.3576], ["C", 0.8333, 0.0, 0.3576], ["C", 0.6667, 0.1667, 0.3576], ["C", 0.8333, 0.5, 0.3576], ["C", 0.0, 0.8333, 0.3576], ["C", 0.0, 0.3333, 0.3576], ["H", 0.1667, 0.6667, 0.3347], ["H", 0.3333, 0.0, 0.3347], ["H", 0.1667, 0.1667, 0.3347], ["H", 0.3333, 0.5, 0.3347], ["H", 0.5, 0.8333, 0.3347], ["H", 0.5, 0.3333, 0.3347], ["H", 0.6667, 0.6667, 0.3347], ["H", 0.8333, 0.0, 0.3347], ["H", 0.6667, 0.1667, 0.3347], ["H", 0.8333, 0.5, 0.3347], ["H", 0.0, 0.8333, 0.3347], ["H", 0.0, 0.3333, 0.3347], ["Si", 0.9995, 0.4965, 0.0007], ["Si", 0.1632, 0.8311, 0.9976], ["Si", 0.0002, 0.9978, 0.9987], ["Si", 0.1642, 0.3311, 0.0017], ["Si", 0.3335, 0.6663, 0.9992], ["Si", 0.3361, 0.1705, 0.0003], ["Si", 0.5003, 0.5028, 0.0019], ["Si", 0.6676, 0.8304, 0.9993], ["Si", 0.506, 0.0036, 0.9979], ["Si", 0.6642, 0.3334, 0.0037], ["Si", 0.8357, 0.6641, 0.9985], ["Si", 0.8316, 0.1645, 0.9997], ["C", 0.1663, 0.6664, 0.0127], ["C", 0.3352, 0.0008, 0.0106], ["C", 0.1677, 0.1651, 0.0131], ["C", 0.3326, 0.4999, 0.0138], ["C", 0.5006, 0.8345, 0.0121], ["C", 0.4978, 0.3339, 0.0151], ["C", 0.6694, 0.6657, 0.0134], ["C", 0.8342, 0.9994, 0.0126], ["C", 0.6671, 0.1671, 0.0139], ["C", 0.8342, 0.4989, 0.0138], ["C", 0.999, 0.832, 0.0128], ["C", 0.9977, 0.3302, 0.014], ["Si", 0.1666, 0.6668, 0.0533], ["Si", 0.3336, 0.9999, 0.0529], ["Si", 0.1668, 0.1659, 0.0539], ["Si", 0.3332, 0.5004, 0.0541], ["Si", 0.4998, 0.8337, 0.0531], ["Si", 0.4989, 0.3331, 0.0549], ["Si", 0.6678, 0.6669, 0.0537], ["Si", 0.8336, 0.9997, 0.0533], ["Si", 0.6668, 0.1661, 0.0541], ["Si", 0.8341, 0.5004, 0.0542], ["Si", 0.9992, 0.8328, 0.0532], ["Si", 0.9991, 0.3325, 0.0541], ["C", 0.1667, 0.5, 0.0673], ["C", 0.3333, 0.8333, 0.0673], ["C", 0.1667, 1.0, 0.0673], ["C", 0.3333, 0.3333, 0.0673], ["C", 0.5, 0.6667, 0.0673], ["C", 0.5, 0.1667, 0.0673], ["C", 0.6667, 0.5, 0.0673], ["C", 0.8333, 0.8333, 0.0673], ["C", 0.6667, 1.0, 0.0673], ["C", 0.8333, 0.3333, 0.0673], ["C", 0.0, 0.6667, 0.0673], ["C", 0.0, 0.1667, 0.0673], ["Si", 0.1667, 0.5, 0.1078], ["Si", 0.3333, 0.8333, 0.1078], ["Si", 0.1667, 1.0, 0.1078], ["Si", 0.3333, 0.3333, 0.1078], ["Si", 0.5, 0.6667, 0.1078], ["Si", 0.5, 0.1667, 0.1078], ["Si", 0.6667, 0.5, 0.1078], ["Si", 0.8333, 0.8333, 0.1078], ["Si", 0.6667, 1.0, 0.1078], ["Si", 0.8333, 0.3333, 0.1078], ["Si", 0.0, 0.6667, 0.1078], ["Si", 0.0, 0.1667, 0.1078], ["C", 0.1667, 0.6667, 0.1213], ["C", 0.3333, 0.0, 0.1213], ["C", 0.1667, 0.1667, 0.1213], ["C", 0.3333, 0.5, 0.1213], ["C", 0.5, 0.8333, 0.1213], ["C", 0.5, 0.3333, 0.1213], ["C", 0.6667, 0.6667, 0.1213], ["C", 0.8333, 0.0, 0.1213], ["C", 0.6667, 0.1667, 0.1213], ["C", 0.8333, 0.5, 0.1213], ["C", 0.0, 0.8333, 0.1213], ["C", 0.0, 0.3333, 0.1213], ["Si", 0.1667, 0.6667, 0.1617], ["Si", 0.3333, 0.0, 0.1617], ["Si", 0.1667, 0.1667, 0.1617], ["Si", 0.3333, 0.5, 0.1617], ["Si", 0.5, 0.8333, 0.1617], ["Si", 0.5, 0.3333, 0.1617], ["Si", 0.6667, 0.6667, 0.1617], ["Si", 0.8333, 0.0, 0.1617], ["Si", 0.6667, 0.1667, 0.1617], ["Si", 0.8333, 0.5, 0.1617], ["Si", 0.0, 0.8333, 0.1617], ["Si", 0.0, 0.3333, 0.1617], ["C", 1.0, 0.5, 0.1751], ["C", 0.1667, 0.8333, 0.1751], ["C", 0.0, 0.0, 0.1751], ["C", 0.1667, 0.3333, 0.1751], ["C", 0.3333, 0.6667, 0.1751], ["C", 0.3333, 0.1667, 0.1751], ["C", 0.5, 0.5, 0.1751], ["C", 0.6667, 0.8333, 0.1751], ["C", 0.5, 1.0, 0.1751], ["C", 0.6667, 0.3333, 0.1751], ["C", 0.8333, 0.6667, 0.1751], ["C", 0.8333, 0.1667, 0.1751], ["Si", 1.0, 0.5, 0.2156], ["Si", 0.1667, 0.8333, 0.2156], ["Si", 0.0, 0.0, 0.2156], ["Si", 0.1667, 0.3333, 0.2156], ["Si", 0.3333, 0.6667, 0.2156], ["Si", 0.3333, 0.1667, 0.2156], ["Si", 0.5, 0.5, 0.2156], ["Si", 0.6667, 0.8333, 0.2156], ["Si", 0.5, 1.0, 0.2156], ["Si", 0.6667, 0.3333, 0.2156], ["Si", 0.8333, 0.6667, 0.2156], ["Si", 0.8333, 0.1667, 0.2156], ["C", 0.1667, 0.6667, 0.2291], ["C", 0.3333, 0.0, 0.2291], ["C", 0.1667, 0.1667, 0.2291], ["C", 0.3333, 0.5, 0.2291], ["C", 0.5, 0.8333, 0.2291], ["C", 0.5, 0.3333, 0.2291], ["C", 0.6667, 0.6667, 0.2291], ["C", 0.8333, 0.0, 0.2291], ["C", 0.6667, 0.1667, 0.2291], ["C", 0.8333, 0.5, 0.2291], ["C", 0.0, 0.8333, 0.2291], ["C", 0.0, 0.3333, 0.2291], ["H", 0.1667, 0.6667, 0.252], ["H", 0.3333, 0.0, 0.252], ["H", 0.1667, 0.1667, 0.252], ["H", 0.3333, 0.5, 0.252], ["H", 0.5, 0.8333, 0.252], ["H", 0.5, 0.3333, 0.252], ["H", 0.6667, 0.6667, 0.252], ["H", 0.8333, 0.0, 0.252], ["H", 0.6667, 0.1667, 0.252], ["H", 0.8333, 0.5, 0.252], ["H", 0.0, 0.8333, 0.252], ["H", 0.0, 0.3333, 0.252], ["O", 0.8338, 0.6869, 0.6226], ["O", 0.533, 0.4896, 0.7109], ["O", 0.5812, 0.402, 0.9206], ["O", 0.3216, 0.8567, 0.8111], ["O", 0.4242, 0.0103, 0.6786], ["O", 0.1591, 0.9001, 0.7233], ["O", 0.2884, 0.6851, 0.8515], ["O", 0.818, 0.1609, 0.9645], ["O", 0.7673, 0.7315, 0.9083], ["Si", 0.3058, 0.4904, 0.8923], ["Sc", 0.1703, 0.4944, 0.9435], ["O", 0.0024, 0.018, 0.621], ["Si", 0.3421, 0.3308, 0.8461], ["O", 0.6011, 0.264, 0.709], ["O", 0.3658, 0.6562, 0.7397], ["Sc", 0.8288, 0.4658, 0.9398], ["O", 0.3588, 0.2108, 0.9626], ["Sc", 0.6278, 0.7825, 0.9252], ["Si", 0.3495, 0.5152, 0.6334], ["O", 0.5358, 0.0293, 0.963], ["O", 0.0373, 0.302, 0.6627], ["O", 0.4789, 0.605, 0.8964], ["Sc", 0.7723, 0.1861, 0.7457], ["Si", 0.0467, 0.2893, 0.6975], ["Sc", 0.5846, 0.6113, 0.8053], ["O", 0.6305, 0.7684, 0.7231], ["O", 0.634, 0.2933, 0.6235], ["O", 0.9306, 0.3032, 0.8185], ["O", 0.2013, 0.9736, 0.8585], ["Sc", 0.0121, 0.7985, 0.9324], ["O", 0.9817, 0.6563, 0.8479], ["Sc", 0.4217, 0.0384, 0.7196], ["O", 0.1543, 0.22, 0.6974], ["O", 0.6841, 0.0522, 0.6625], ["Sc", 0.438, 0.6211, 0.7013], ["O", 0.301, 0.0825, 0.7923], ["O", 0.1526, 0.3242, 0.9668], ["O", 0.1232, 0.4379, 0.7147], ["Sc", 0.1296, 0.3527, 0.8145], ["O", 0.949, 0.976, 0.805], ["O", 0.4066, 0.0898, 0.8994], ["O", 0.2116, 0.3585, 0.6199], ["Sc", 0.2314, 0.2307, 0.6556], ["O", 0.9462, 0.3908, 0.7657], ["O", 0.7773, 0.0146, 0.7654], ["Si", 0.036, 0.8177, 0.7477], ["O", 0.6019, 0.008, 0.7255], ["O", 0.6946, 0.2178, 0.7815], ["O", 0.5026, 0.4919, 0.9662], ["Sc", 0.7213, 0.9531, 0.6966], ["O", 0.491, 0.5154, 0.6205], ["Sc", 0.1226, 0.665, 0.8771], ["O", 0.2705, 0.4256, 0.8597], ["O", 0.3259, 0.649, 0.9644], ["Si", 0.4803, 0.3184, 0.7069], ["O", 0.1991, 0.552, 0.9016], ["Si", 0.2391, 0.9873, 0.8919], ["Si", 0.8172, 0.5415, 0.8406], ["Sc", 0.1696, 0.4926, 0.7558], ["O", 0.7137, 0.2437, 0.9228], ["O", 0.5508, 0.4872, 0.7695], ["O", 0.1161, 0.8238, 0.7779], ["O", 0.4141, 0.4112, 0.8161], ["Si", 0.6803, 0.0984, 0.9416], ["O", 0.9944, 0.48, 0.9652], ["Sc", 0.5385, 0.8385, 0.7559], ["O", 0.9548, 0.5981, 0.9126], ["O", 0.009, 0.4796, 0.6228], ["O", 0.1874, 0.8268, 0.904], ["O", 0.2515, 0.3615, 0.9163], ["Sc", 0.366, 0.2971, 0.7744], ["O", 0.3193, 0.158, 0.6223], ["Sc", 0.954, 0.8565, 0.6464], ["O", 0.6585, 0.856, 0.6216], ["Si", 0.5771, 0.9075, 0.6444], ["O", 0.3353, 0.4825, 0.6667], ["O", 0.8454, 0.6467, 0.9635], ["O", 0.877, 0.9014, 0.6839], ["O", 0.83, 0.3529, 0.6668], ["O", 0.7294, 0.7615, 0.7766], ["Sc", 0.0616, 0.01, 0.7055], ["O", 0.3367, 0.6502, 0.6207], ["Sc", 0.6467, 0.5664, 0.8844], ["O", 0.1301, 0.022, 0.9112], ["Sc", 0.6905, 0.6257, 0.7406], ["O", 0.896, 0.6677, 0.74], ["O", 0.4549, 0.3317, 0.8682], ["Sc", 0.5844, 0.2559, 0.8902], ["O", 0.7106, 0.6159, 0.8396], ["Si", 0.8603, 0.9316, 0.7759], ["O", 0.1502, 0.0068, 0.6675], ["O", 0.1505, 0.8264, 0.9634], ["Sc", 0.6235, 0.2228, 0.664], ["Sc", 0.1635, 0.1721, 0.9398], ["O", 0.3935, 0.9297, 0.7584], ["O", 0.3727, 0.2161, 0.7331], ["Sc", 0.3026, 0.9875, 0.6457], ["Si", 0.3254, 0.7073, 0.8182], ["O", 0.7398, 0.4329, 0.8682], ["O", 0.8533, 0.1989, 0.6208], ["O", 0.5213, 0.79, 0.6708], ["O", 0.1973, 0.3329, 0.7741], ["O", 0.0173, 0.0051, 0.9638], ["Si", 0.5146, 0.3597, 0.9525], ["O", 0.4212, 0.2689, 0.6744], ["O", 0.6687, 0.9806, 0.9189], ["O", 0.4806, 0.7322, 0.8042], ["O", 0.1448, 0.8303, 0.6228], ["O", 0.8946, 0.1633, 0.7116], ["Si", 0.8439, 0.3459, 0.7952], ["Si", 0.2935, 0.9294, 0.7838], ["O", 0.643, 0.3414, 0.9684], ["O", 0.6674, 0.8174, 0.9653], ["O", 0.4816, 0.9619, 0.6234], ["O", 0.9738, 0.9377, 0.7499], ["Si", 0.9281, 0.3354, 0.6432], ["Sc", 0.1268, 0.9965, 0.8226], ["O", 0.2043, 0.563, 0.8003], ["O", 0.1885, 0.1998, 0.8337], ["O", 0.8057, 0.4628, 0.81]]}, "definitions": "The barrier for holes is the channel's valence edge less the insulator's, and that for electrons is the insulator's conduction edge less the channel's. By our own rule, the glass's valence edge passes over one filled level for every 20 anions, which in oxides usually puts it 0.2 to 0.7 eV under the highest, and with nitrogen can put it further. Its conduction edge passes over up to as many empty levels that are spread over fewer than ten atoms.", "run_times": ["r²SCAN and HSE06 on the channel's crystal (8 atoms): 8 s on 16 vCPUs (Intel Xeon).", "melt, quench and vibrations of the glass with PET-MAD, 6 runs (108 atoms): 976 to 2,361 s each on 4 vCPUs (AMD EPYC, Intel Xeon).", "r²SCAN relaxation of the glass in the DFT code, 6 runs (108 atoms): 105 to 557 s each on 16 vCPUs (AMD EPYC, Intel Xeon).", "levels of the glass in the DFT code, once with HSE06 and twice with dielectric-dependent PBE0, 6 runs (108 atoms): 223 to 431 s each on 16 vCPUs (AMD EPYC).", "melt and quench of the insulator on the channel with PET-MAD, 10 runs (288 atoms): 1,111 to 1,510 s each on 16 vCPUs (AMD EPYC).", "r²SCAN relaxation of the stack in the DFT code, 10 runs (384 atoms): 168 to 946 s each on 16 vCPUs (AMD EPYC, Intel Xeon)."]}